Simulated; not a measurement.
{"formula": "AgInBi2", "space_group": "P4/mmm", "property": "plasma frequency and Fermi velocity", "method": {"name": "r²SCAN+rVV10", "program": "The DFT code and BoltzTraP2 26.3.1", "known_error": "In our tests on 28 metals, its plasma frequencies missed the measured ones by 13% in the median and were mostly too high, most of all in the magnets Fe and FeSn, at 1.7 and 2.6 times the measured."}, "notes": ["BoltzTraP2 interpolated the bands from 1155 irreducible k-points. The sums over the Fermi surface are at 300 K, without spin–orbit coupling. The plasma frequency is Drude's, unscreened. All electrons are taken to have one mean free path λ, which isn't calculated. Correlations that make electrons heavier are left out."], "values": {"plasma_frequency_eV": 6.93, "rms_fermi_velocity_1e5_m_per_s": 11.4, "resistivity_times_mean_free_path_1e-16_ohm_m2": 12.3, "lowest_plasma_frequency_eV": 6.03, "highest_plasma_frequency_eV": 7.33, "resistivity_times_mean_free_path_along_best_axis_1e-16_ohm_m2": 11.0, "resistivity_times_mean_free_path_along_worst_axis_1e-16_ohm_m2": 15.8}, "structure": {"cell": {"a": 3.427, "c": 9.036}, "sites": [["Ag", "1a", 0, 0, 0], ["In", "1b", 0, 0, 0.5], ["Bi", "2h", 0.5, 0.5, 0.2215]], "relaxed_in": "r²SCAN+rVV10", "starting_structure": "a calculated one from the Alexandria database"}, "ground_state": {"method": "r²SCAN+rVV10", "program": "dft", "energy_above_hull_meV_per_atom": 155, "magnetic_order": "none"}, "notes_on_the_results": {"notes": ["The plasma frequency is 7.33 eV in the ab plane and 6.03 along c, with a root mean square of 6.93. On their own k-mesh, these sums have 0.38 states per eV and atom at the Fermi level.", "The resistivity times λ is 11.0 × 10⁻¹⁶ Ω m² in the ab plane and 15.8 along c, with a harmonic mean of 12.3."]}, "run_times": {"this_property": ["r²SCAN+rVV10 single point with band energies, 5 runs (4 atoms, 384 k-points): from 10 s to 12 s (both of those: bands at 320 k-points) on 4 vCPUs (AMD EPYC), summing to 56 s.", "r²SCAN+rVV10 single point with band energies, 2 runs (4 atoms, 384 k-points): 6 s (bands at 440 k-points) and 12 s (bands at 1,155 k-points) on 16 vCPUs.", "BoltzTraP2, band interpolation and Boltzmann transport, 4 runs (4 atoms, 6 bands): from 12 s (84 irreducible k-points) to 15 s (1,155 irreducible k-points) on 4 vCPUs (Intel Xeon), summing to 52 s.", "Together these used 12 vCPU-minutes."]}}